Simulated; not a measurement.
{"formula": "CaLa2Y4", "space_group": "R-3m", "property": "magnetic ground state among collinear orders", "method": {"name": "r²SCAN", "program": "dft", "known_error": "On metals with no moment on V to Ni or in an f shell in our tests, it told rightly whether a magnet has a net moment or is an antiferromagnet in 4 of 7, gave moments to 7 of 18 that have no magnetic order, and made weak magnets' moments several times too large. Its competing phases and elements may have used any of our builds. Put on one zero, their energies agreed within 0.13 meV per atom in nine of ten, but about one magnetic run in fifty ended in another state."}, "notes": ["The moments are spins alone, and a site's is that within a sphere whose radius is about 0.4 of its atom's shortest bond.", "A label such as Y2 counts that element's sites, in the structure's order.", "r²SCAN can give a metal moments that are too large, or that the real one lacks, and can choose the wrong order."], "caution": "Some of these results are doubtful; see the notes after them.", "values": {"magnetic_order": "antiferromagnetic", "kind_of_order_is_decided_in_this_method": false, "net_moment_μB_per_formula_unit": 0.0, "site_moments_μB": {"Y2": [0.44, -0.44]}, "list_of_orders": [{"order": "the ground state's order (spins opposed in none of the Y2–Y2 pairs at 3.70 Å and all at 6.73 Å)", "energy_meV_per_magnetic_atom": -2.5}, {"order": "parallel spins", "energy_meV_per_magnetic_atom": 0}, {"order": "parallel spins (0.2 μB on only half of the Y)", "energy_meV_per_magnetic_atom": 16.4}]}, "structure": {"cell": {"a": 3.704, "c": 63.612}, "sites": [["Ca", "3a", 0, 0, 0], ["La", "6c", 0, 0, 0.4299], ["Y", "6c", 0, 0, 0.144], ["Y", "6c", 0, 0, 0.2827]], "relaxed_in": "r²SCAN", "starting_structure": "a calculated one from the Alexandria database"}, "ground_state": {"method": "r²SCAN", "program": "dft", "energy_above_hull_meV_per_atom": 43}, "notes_on_the_results": {"notes": ["By their coarse meshes of k-points, the list's energies can be several meV off.", "The magnetic order is undecided, since the lowest states are too close to rank with confidence. One of them has a net moment of 1.0 μB per formula unit, and the values are for another. Spins are parallel out to 6.42 Å, and opposed in all of the Y2–Y2 pairs at 6.79 Å and in none at 7.41 Å. The spins form (001) layers 6.5 to 14.8 Å apart, two up and two down.", "This is the lowest state found from ten collinear starts. The list's distances and energies, per magnetic atom, are from rougher runs with fewer k-points, on the structure relaxed from parallel spins. With the two compared states relaxed and with the full k-points, this state lies 2.3 meV per magnetic atom below parallel spins. The list leaves out further states, from +18.4 up. The atoms that count as magnetic here are half of the Y."]}}